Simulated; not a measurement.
{"formula": "C9H14N3O10S3Sm", "space_group": "P-1", "property": "refractive index and optical absorption", "method": {"name": "r²SCAN+rVV10 by independent particles, moved to HSE06's gap, without excitons, local fields, phonons or spin–orbit coupling", "program": "our DFT code", "known_error": "We have no test with 4f electrons held in the core, and in our tests on 54 other crystals with direct gaps over 1.2 eV, it missed the refractive index measured below the gap by 3% on average."}, "notes": ["Coordinates of k are in the reciprocal axes of the conventional cell.", "The remaining notes are on the crystal's structure and ground state.", "Sm is calculated as trivalent, with its 4f electrons held in the core, so their moment and levels are left out. Its PAW file is pslibrary's, regenerated with an added f projector that was set by agreement with VASP.", "Sm's empty 4f level may really lie below the conduction band, and narrow the gap.", "The gap in r²SCAN+rVV10 is usually too narrow, unless a real 4f level lies inside it."], "structure": {"cell": {"a": 8.259, "b": 8.904, "c": 11.533, "alpha": 100.28, "beta": 99.21, "gamma": 95.28}, "sites": [["N", "2i", 0.1161, 0.0482, 0.3215], ["N", "2i", 0.1127, 0.8877, 0.5872], ["N", "2i", 0.1224, 0.1361, 0.7064], ["H", "2i", -0.0073, 0.4203, 0.728], ["H", "2i", -0.0005, 0.7932, 0.9728], ["H", "2i", 0.0713, 0.2502, 0.1618], ["H", "2i", 0.0844, 0.5159, 0.1416], ["H", "2i", 0.2171, 0.7395, 0.495], ["H", "2i", 0.2028, 0.0848, 0.098], ["H", "2i", 0.2124, 0.8397, 0.874], ["H", "2i", 0.3639, 0.2115, 0.433], ["H", "2i", 0.354, 0.3243, 0.6783], ["H", "2i", 0.3633, 0.9578, 0.8594], ["H", "2i", 0.3431, 0.6502, 0.5534], ["H", "2i", 0.3322, -0.0096, 0.0417], ["H", "2i", 0.4087, 0.4065, 0.5026], ["H", "2i", 0.4389, 0.7046, 0.3308], ["Sm", "2i", 0.4743, 0.33, 0.0866], ["C", "2i", -0.0103, 0.4002, 0.8182], ["C", "2i", 0.0299, 0.9093, 0.2786], ["C", "2i", 0.0379, 0.1453, 0.3879], ["C", "2i", 0.164, 0.4315, 0.8916], ["C", "2i", 0.1883, 0.0279, 0.6398], ["C", "2i", 0.3325, 0.3267, 0.4269], ["C", "2i", 0.3763, 0.361, 0.3121], ["C", "2i", 0.4504, 0.2523, 0.7], ["C", "2i", 0.4843, 0.2666, 0.8337], ["O", "2i", 0.0046, 0.828, 0.898], ["O", "2i", 0.2082, 0.351, 0.9675], ["O", "2i", 0.2496, 0.5446, 0.8705], ["O", "2i", 0.2686, 0.3638, 0.2221], ["O", "2i", 0.29, 0.6625, 0.4743], ["O", "2i", 0.3201, 0.0852, 0.0948], ["O", "2i", 0.3337, 0.8615, 0.8851], ["O", "2i", 0.4604, 0.5996, 0.1043], ["O", "2i", 0.4575, 0.1568, 0.8849], ["O", "2i", 0.4708, 0.6209, 0.6928], ["S", "2i", 0.1228, 0.3349, 0.4471], ["S", "2i", 0.1309, 0.7816, 0.1905], ["S", "2i", 0.3905, 0.06, 0.6171]], "relaxed_in": "r²SCAN+rVV10", "starting_structure": "a measured one from the Crystallography Open Database"}, "values": {"refractive_index_at_long_wavelengths": 1.77, "electronic_permittivity": 3.14, "refractive_index_at_589_nm": 1.81, "refractive_index_at_589_nm_by_polarisation": {"at 34° from c": 1.66, "at 46° from a": 1.84, "at 47° from b": 1.93}, "birefringence_at_long_wavelengths": 0.232, "birefringence_at_589_nm": 0.265, "abbe_number": 26, "onset_of_direct_absorption_at_1_per_μm_eV": 4.5, "onset_above_band_gap_eV": 0.03, "onset_of_direct_absorption_at_10_per_μm_eV": 4.5, "direct_absorption_at_589_nm_per_μm": 0, "efficiency_of_an_ideal_solar_cell_0.5_μm_thick_by_direct_absorption_percent": 0.0}, "ground_state": {"method": "r²SCAN+rVV10", "program": "our DFT code", "energy_above_hull_meV_per_atom": 144, "magnetic_order_without_4f_moments": "none"}, "notes_on_the_results": {"notes": ["Every transition is moved up by 0.85 eV, which makes the least direct gap 4.50 eV, as in HSE06. The band gap in HSE06 is 4.47 eV, and without phonons nothing is absorbed between the two.", "The transition across r²SCAN+rVV10's least direct gap, at the zone-boundary point k = (0, 0.5, −0.5), is weak: its Kane energy 2|p|²/m is 0.58 eV, as a mean over polarisations. The first transition at that point whose mean Kane energy is 1 eV or more lies 0.36 eV higher. But absorption is strong just above that gap, so the transition across the least direct gap doesn't describe the edge.", "Some polarisation reaches 1 per μm at 4.50 eV, and at 4.62 eV all of them do, a spread of 0.13 eV. The first polarisation lies at 38° from b and the last at 42° from b, 72° apart.", "Up to 11 eV, the mean ε₂, smoothed by 0.1 eV, has peaks of 5.2 at 4.9 eV, 3.3 at 7.7 eV and 3.5 at 9.7 eV.", "Local fields would lower the index and the absorption most for light polarised perpendicular to its chains. The 4f electrons of Sm are held in the core, so every transition from or to them is missing, and the real crystal can absorb light below these onsets.", "The onsets share the error of HSE06's gap. In our tests on crystals other than halides to which it gave 4 to 6 eV, HSE06 missed 14 measured band gaps by 0.4 eV on average, nearly always too narrow, and 28 edges of absorption by as much, either way."]}, "run_times": {"this_property": ["Our DFT code, HSE06 single point with band energies (80 atoms, 8 k-points, bands at 4 k-points): 7.0 min on 32 vCPUs (AMD EPYC).", "Our DFT code, r²SCAN+rVV10 single point with independent-particle optics (80 atoms, 30 k-points, 360 bands, k·p interpolation between the k-points): 1.9 min on 16 vCPUs (AMD EPYC).", "Our DFT code, r²SCAN+rVV10 single point with independent-particle optics (80 atoms, 30 k-points, 1 k-point for the optics, 132 empty bands): 70 s on 16 vCPUs (AMD EPYC).", "Together these used 4.5 vCPU-hours."]}}